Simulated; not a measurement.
{"formula": "HfRh", "space_group": "Pm-3m", "property": "relaxed structure and ground state", "method": {"name": "vdW-DF3-opt2", "program": "VASP 6.6.1", "in_general": "The crystal is relaxed with density functional theory in VASP, a plane-wave PAW code, using vdW-DF3-opt2, a nonlocal van der Waals functional, with spin. DFT starts from a learned potential's guess (PET-MAD or PET-OMat) where that lies near the starting structure, and from the starting structure too where the guess goes far. A few collinear magnetic orders are tried wherever a moment survives, and the relaxation keeps the starting symmetry unless such an order lowers it. All this is at 0 K, for perfectly ordered crystals, without zero-point energy, spin–orbit coupling or a Hubbard U. VASP gives the energies, forces and stresses, and our own optimiser moves the atoms and the cell, with the stress corrected for the finite cutoff."}, "structure": {"cell": {"a": 3.244}, "sites": [["Hf", "1a", 0, 0, 0], ["Rh", "1b", 0.5, 0.5, 0.5]], "relaxed_in": "vdW-DF3-opt2", "starting_structure": "a measured one from the Crystallography Open Database", "before_relaxation": {"space_group": "Pm-3m", "cell": {"a": 3.227}, "sites": [["Hf", "1a", 0, 0, 0], ["Rh", "1b", 0.5, 0.5, 0.5]]}}, "values": {"volume_Å3_per_atom": 17.07, "density_g_per_cm3": 13.68, "formation_energy_eV_per_atom": -0.843, "band_gap_eV": 0.0, "magnetic_order": "none"}, "measured": ["Measured at an unlisted temperature: a = 3.227 Å (Zeitschrift für Metallkunde 55, 704, 1964; COD 1522742). The relaxed volume is 1.6% larger."], "notes_on_the_results": {"notes": ["Relaxed HfRh: space group Pm-3m, 2 atoms in the primitive cell, 17.07 Å³ per atom, 13.68 g/cm³", "Neighbours: Hf has 8 Rh at 2.81 Å and 6 Hf at 3.24 Å. Rh has 8 Hf at 2.81 Å and 6 Rh at 3.24 Å.", "Formation energy: −0.843 eV per atom, from hcp Hf (space group P6_3/mmc) and fcc Rh (space group Fm-3m).", "Magnetism: no moments. No lower state came from starting with parallel or opposed spins.", "Band gap (vdW-DF3-opt2): none, so it is a metal. The density of states at the Fermi level, averaged over about 0.1 eV, is 0.93 per eV per atom."]}, "run_times": {"this_calculation": ["VASP, vdW-DF3-opt2 single point, 9 runs (light settings): from 16 s (2 atoms, 12×12×12 k-mesh) to 73 s (4 atoms, 686 k-points, spin-polarised) on 16 vCPUs, summing to 4.8 min.", "The learned potential PET-OMat, finite-difference Hessian to precondition DFT's relaxation, 2 runs (2 atoms): 8 s each on 4 vCPUs (AMD EPYC).", "VASP, vdW-DF3-opt2 relaxation, 2 runs (2 atoms, 3 steps): 39 s (1,372 k-points) and 60 s (3,456 k-points) on 16 vCPUs (AMD EPYC).", "VASP, vdW-DF3-opt2 single point with band energies (2 atoms, 1,372 k-points, bands at 140 k-points): 24 s on 16 vCPUs (Intel Xeon).", "Together these used 1.8 vCPU-hours."]}}